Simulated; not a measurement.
{"series": "Core levels after a step on hydroxylated monoclinic HfO₂(-111), with 2.3 terminal OH and 2.3 bridging OH per nm²: first HfL₄ binds at O–H and loses L as HL; and in this step the radical O takes a hydrogen from the grafted group's L", "what_changes": "the ligand L", "about": "These values are gathered from the members' own records, and the series may have further members that aren't given here. A pair of members is compared in the methods that have both. The methods disagree on it if two put it in opposite orders, each by more than any stated margin, and it's otherwise too close to tell if one is within that margin. Signs are counted likewise. A percentage is null where the mean size is within the margin. Agreement between methods doesn't show that they're right.", "quantities": [{"quantity": "Hf 4f7/2 binding energy from the clean face's vacuum level, in eV", "methods_and_checks": ["Plane-wave PAW DFT in VASP 6.6.1, as the difference of total energies with and without a core hole, corrected on a surface for the hole's periodic images. Each functional takes the same structure, which r²SCAN+rVV10 in our DFT code relaxed, mostly from a learned potential's proposal. Each element's binding energies are tied to one measured line, so the functionals' agreement on their size shows little, and it's their changes between members that test them. The runs have a frozen core, and on our test molecules r²SCAN's 2p shifts of Al, Si, P and S were on average 6 to 7% larger than all-electron PySCF's, by up to 0.6 eV, and some metals' were off by as large a share or more. A small shift whose initial- and final-state parts nearly cancel can be off by a larger one. A member with unlike atoms of an element gives the sort that its note names. Unless the quantity names an element, that atom can be of another element from one member to the next, as the one that binds comes first. Outside metals each face has its own zero, its vacuum level, so a change of binding energy between faces includes that of their potentials, and spectra wouldn't show it as it stands. Members can differ in their site and coverage, and their own records have the known errors."], "members": [{"member": "NEtMe", "note": "4f7/2 of Hf in C9H23HfN3, bonded to 3 N, and to 2 O of the surface; its sort is unchecked against measurements", "r²SCAN": 20.28, "HSE06": 20.21, "PBEsol": 20.04}, {"member": "NMe₂", "note": "4f7/2 of Hf in C6H17HfN3, bonded to 3 N and C, and to 2 O of the surface; its sort is unchecked against measurements", "r²SCAN": 20.59, "HSE06": 20.56, "PBEsol": 20.27}], "agreement": {"margin": 0.1, "all methods": {"on_each_member's_sign": {"agree": 2, "disagree": 0}, "on_each_pair's_order": {"agree": 1, "disagree": 0}}, "HSE06 against r²SCAN": {"on_each_member's_sign": {"agree": 2, "disagree": 0}, "on_each_pair's_order": {"agree": 1, "disagree": 0}, "mean_difference": -0.05, "mean_absolute_difference_as_percent_of_the_mean_size": 0.2, "mean_absolute_difference_in_changes_between_members_as_percent_of_their_mean_size": 12.9}, "PBEsol against r²SCAN": {"on_each_member's_sign": {"agree": 2, "disagree": 0}, "on_each_pair's_order": {"agree": 1, "disagree": 0}, "mean_difference": -0.28, "mean_absolute_difference_as_percent_of_the_mean_size": 1.4, "mean_absolute_difference_in_changes_between_members_as_percent_of_their_mean_size": 25.8}}}, {"quantity": "N 1s binding energy from the clean face's vacuum level, in eV", "methods_and_checks": ["Plane-wave PAW DFT in VASP 6.6.1, as the difference of total energies with and without a core hole, corrected on a surface for the hole's periodic images. Each functional takes the same structure, which r²SCAN+rVV10 in our DFT code relaxed, mostly from a learned potential's proposal. Each element's binding energies are tied to one measured line, so the functionals' agreement on their size shows little, and it's their changes between members that test them. The runs have a frozen core, and on our test molecules r²SCAN's 2p shifts of Al, Si, P and S were on average 6 to 7% larger than all-electron PySCF's, by up to 0.6 eV, and some metals' were off by as large a share or more. A small shift whose initial- and final-state parts nearly cancel can be off by a larger one. A member with unlike atoms of an element gives the sort that its note names. Unless the quantity names an element, that atom can be of another element from one member to the next, as the one that binds comes first. Outside metals each face has its own zero, its vacuum level, so a change of binding energy between faces includes that of their potentials, and spectra wouldn't show it as it stands. Members can differ in their site and coverage, and their own records have the known errors."], "members": [{"member": "NEtMe", "note": "1s of N in C9H23HfN3, bonded to 2 C and Hf, and to Hf of the surface; its sort is unchecked against measurements", "r²SCAN": 402.94, "HSE06": 403.05, "PBEsol": 403.09}, {"member": "NMe₂", "note": "1s of N in C6H17HfN3, bonded to 2 C and Hf, and to Hf of the surface; the mean of 1 at 403.22 and 1 at 403.59 in r²SCAN; its sort is unchecked against measurements", "r²SCAN": 403.4, "HSE06": 403.52, "PBEsol": 403.56}], "agreement": {"margin": 0.1, "all methods": {"on_each_member's_sign": {"agree": 2, "disagree": 0}, "on_each_pair's_order": {"agree": 1, "disagree": 0}}, "HSE06 against r²SCAN": {"on_each_member's_sign": {"agree": 2, "disagree": 0}, "on_each_pair's_order": {"agree": 1, "disagree": 0}, "mean_difference": 0.115, "mean_absolute_difference_as_percent_of_the_mean_size": 0.0, "mean_absolute_difference_in_changes_between_members_as_percent_of_their_mean_size": 2.2}, "PBEsol against r²SCAN": {"on_each_member's_sign": {"agree": 2, "disagree": 0}, "on_each_pair's_order": {"agree": 1, "disagree": 0}, "mean_difference": 0.155, "mean_absolute_difference_as_percent_of_the_mean_size": 0.0, "mean_absolute_difference_in_changes_between_members_as_percent_of_their_mean_size": 2.2}}}, {"quantity": "C 1s binding energy from the clean face's vacuum level, in eV", "methods_and_checks": ["Plane-wave PAW DFT in VASP 6.6.1, as the difference of total energies with and without a core hole, corrected on a surface for the hole's periodic images. Each functional takes the same structure, which r²SCAN+rVV10 in our DFT code relaxed, mostly from a learned potential's proposal. Each element's binding energies are tied to one measured line, so the functionals' agreement on their size shows little, and it's their changes between members that test them. The runs have a frozen core, and on our test molecules r²SCAN's 2p shifts of Al, Si, P and S were on average 6 to 7% larger than all-electron PySCF's, by up to 0.6 eV, and some metals' were off by as large a share or more. A small shift whose initial- and final-state parts nearly cancel can be off by a larger one. A member with unlike atoms of an element gives the sort that its note names. Unless the quantity names an element, that atom can be of another element from one member to the next, as the one that binds comes first. Outside metals each face has its own zero, its vacuum level, so a change of binding energy between faces includes that of their potentials, and spectra wouldn't show it as it stands. Members can differ in their site and coverage, and their own records have the known errors."], "members": [{"member": "NEtMe", "note": "1s of C in C9H23HfN3, bonded to 3 H and N; its sort is unchecked against measurements", "r²SCAN": 290.22, "HSE06": 290.26, "PBEsol": 290.16}, {"member": "NMe₂", "note": "1s of C in C6H17HfN3, bonded to 2 H, N and Hf; its own record has a doubt; its sort is unchecked against measurements. Its energy was slow to settle, probably as electrons drifted into a level that the hole pulls down, so every functional's value may include some or all of that transfer.", "r²SCAN": 289.64, "HSE06": 289.76, "PBEsol": 289.56}], "agreement": {"margin": 0.1, "all methods": {"on_each_member's_sign": {"agree": 2, "disagree": 0}, "on_each_pair's_order": {"agree": 1, "disagree": 0}}, "HSE06 against r²SCAN": {"on_each_member's_sign": {"agree": 2, "disagree": 0}, "on_each_pair's_order": {"agree": 1, "disagree": 0}, "mean_difference": 0.08, "mean_absolute_difference_as_percent_of_the_mean_size": 0.0, "mean_absolute_difference_in_changes_between_members_as_percent_of_their_mean_size": 13.8}, "PBEsol against r²SCAN": {"on_each_member's_sign": {"agree": 2, "disagree": 0}, "on_each_pair's_order": {"agree": 1, "disagree": 0}, "mean_difference": -0.07, "mean_absolute_difference_as_percent_of_the_mean_size": 0.0, "mean_absolute_difference_in_changes_between_members_as_percent_of_their_mean_size": 3.4}}}, {"quantity": "shift from the substrate's own line, of a surface atom that the species has changed, in eV", "methods_and_checks": ["Plane-wave PAW DFT in VASP 6.6.1, as the difference of total energies with and without a core hole, corrected on a surface for the hole's periodic images. Each functional takes the same structure, which r²SCAN+rVV10 in our DFT code relaxed, mostly from a learned potential's proposal. Each element's binding energies are tied to one measured line, so the functionals' agreement on their size shows little, and it's their changes between members that test them. The runs have a frozen core, and on our test molecules r²SCAN's 2p shifts of Al, Si, P and S were on average 6 to 7% larger than all-electron PySCF's, by up to 0.6 eV, and some metals' were off by as large a share or more. A small shift whose initial- and final-state parts nearly cancel can be off by a larger one. A member with unlike atoms of an element gives the sort that its note names. Unless the quantity names an element, that atom can be of another element from one member to the next, as the one that binds comes first. Outside metals each face has its own zero, its vacuum level, so a change of binding energy between faces includes that of their potentials, and spectra wouldn't show it as it stands. Members can differ in their site and coverage, and their own records have the known errors."], "members": [{"member": "NEtMe", "note": "4f7/2 of surface Hf bonded to 6 O, and to N of the species; its own record has a doubt; its sort is unchecked against measurements. Its energy was slow to settle, probably as electrons drifted into a level that the hole pulls down, so every functional's value may include some or all of that transfer.", "HSE06": -0.14}, {"member": "NMe₂", "note": "4f7/2 of surface Hf bonded to 6 O, and to N of the species; its sort is unchecked against measurements", "r²SCAN": -0.08, "HSE06": -0.03}]}]}